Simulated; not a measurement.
{"formula": "MgCr3O9", "space_group": "Cc", "property": "relaxed structure and formation energy", "method": {"name": "r²SCAN+U (U = 1 eV on Cr)", "program": "dft", "known_error": "On oxides and halides with a U in our tests, it missed measured formation enthalpies by 0.03 eV per atom and volumes by 1% on average. Its competing phases and elements may have used any of our builds. Put on one zero, their energies agreed within 0.13 meV per atom in nine of ten, but about one magnetic run in fifty ended in another state."}, "notes": ["The hull is built from a list of measured and predicted phases of these elements, in the same method. Most of those were relaxed by a learned potential and then loosely by DFT, which in a few left the potential's cell as it was.", "The energies of the metals with a U, and of O₂, F₂ and Cl₂, each have a shift that is fitted to measured formation enthalpies.", "A label such as Cr1 counts that element's sites, in the structure's order.", "The formation energy is relative to hcp Mg, Cr's fitted energy and O₂'s fitted energy.", "Our list of phases has no other structure of this formula, so none was compared.", "r²SCAN+U can choose the wrong magnetic order, or give one to a crystal that really has none."], "caution": "Some of these results are doubtful; see the notes after them.", "structure": {"cell": {"a": 14.083, "b": 6.936, "c": 10.163, "beta": 126.91}, "sites": [["Mg", "4a", 0, 0.2337, 0], ["Cr", "4a", 0.1297, 0.4167, 0.8209], ["Cr", "4a", 0.2606, 0.0494, 0.7687], ["Cr", "4a", 0.3686, 0.3981, 0.6799], ["O", "4a", 0.0296, 0.342, 0.8394], ["O", "4a", 0.0873, 0.4638, 0.1574], ["O", "4a", 0.1438, 0.0447, 0.1061], ["O", "4a", 0.2301, 0.4429, 0.4925], ["O", "4a", 0.2238, 0.2151, 0.8529], ["O", "4a", 0.3397, 0.1154, 0.4012], ["O", "4a", 0.3443, 0.1567, 0.7219], ["O", "4a", 0.3878, 0.4639, 0.3212], ["O", "4a", 0.4733, 0.3916, 0.659]], "relaxed_in": "r²SCAN+U (U = 1 eV on Cr)", "before_relaxation": {"source": "a calculated one from the Alexandria database", "space_group": "Cc", "cell": {"a": 14.452, "b": 7.031, "c": 10.448, "beta": 127.4}, "sites": [["Mg", "4a", 0, 0.2324, 0], ["Cr", "4a", 0.131, 0.4212, 0.8254], ["Cr", "4a", 0.2616, 0.0576, 0.7729], ["Cr", "4a", 0.3654, 0.4005, 0.6746], ["O", "4a", 0.036, 0.3362, 0.849], ["O", "4a", 0.0837, 0.4596, 0.16], ["O", "4a", 0.1426, 0.0344, 0.113], ["O", "4a", 0.221, 0.4201, 0.4899], ["O", "4a", 0.2307, 0.2263, 0.861], ["O", "4a", 0.3407, 0.1091, 0.4025], ["O", "4a", 0.3454, 0.16, 0.727], ["O", "4a", 0.3866, 0.4527, 0.3124], ["O", "4a", 0.4641, 0.3966, 0.6435]]}}, "values": {"formation_energy_eV_per_atom": -1.867, "energy_above_hull_meV_per_atom": 113, "band_gap_eV": 0.89, "gap_is_direct": false, "least_direct_gap_eV": 0.91, "density_g_per_cm3": 2.71, "volume_Å3_per_atom": 15.26, "magnetic_order": "antiferromagnetic", "kind_of_order_is_decided_in_this_method": true, "net_moment_μB_per_formula_unit": 0.0, "dimensions_of_bonding": 3, "is_polar": true, "nearest_neighbours_Å": {"Cr–O": 1.6, "Mg–O": 2.05}, "neighbours": {"Mg": "6 O at 2.05 to 2.12 Å [MgO₆ octahedron, angles 83 to 98°]", "Cr1 and Cr3": "4 O at 1.61 to 1.82 Å [CrO₄ tetrahedron, uneven bonds, angles 100 to 118°]", "Cr2": "4 O (1 at 1.60, 1 at 1.61 and 2 at 1.69 Å) [CrO₄ tetrahedron]", "O1, O2, O3, O6, O8 and O9": "1 Cr at 1.60 to 1.62 Å and 1 Mg at 2.05 to 2.12 Å", "O4, O5 and O7": "2 Cr at 1.69 to 1.82 Å (138 to 153° apart)"}, "shortest_distances_of_other_pairs_Å": {"Cr–Cr": 3.26, "Mg–Cr": 3.42}, "lowest_mixture_of_other_formulas": [{"formula": "Cr5O12", "space_group": "Pbcn", "share_of_atoms": 0.523, "formation_energy_eV_per_atom": -1.84, "structure_is_from": "the Materials Project"}, {"formula": "MgCrO4", "space_group": "Cmcm", "share_of_atoms": 0.462, "formation_energy_eV_per_atom": -2.205, "structure_is_from": "the Materials Project"}, {"formula": "O2", "share_of_atoms": 0.015}], "energy_above_that_mixture_meV_per_atom": 113}, "notes_on_the_results": {"notes": ["DFT reaches this structure both by itself and after a learned potential has taken the relaxation's first steps. No distortion of lower symmetry was looked for, except any that an order of spins or orbitals brings, so the crystal may be unstable against one.", "Through its 6 O, Mg shares corners with 6 Cr. Through its 4 O, each Cr shares corners with 2 Mg and 2 Cr (Cr–O–Cr 138 to 153°).", "Occupations of the d shells' natural orbitals, out of 1 for each spin, with U = 1 eV on Cr: Cr1, majority 0.91, 0.45, 0.44, 0.42, 0.34 and minority 0.40, 0.38, 0.35 × 2, 0.25; Cr2, majority 0.49, 0.48, 0.44, 0.42, 0.41 and minority 0.44, 0.43, 0.41, 0.40, 0.37; Cr3, majority 0.91, 0.44, 0.43 × 2, 0.34 and minority 0.40, 0.39, 0.35, 0.34, 0.25.", "The electrons with a U may settle in several states, and this is the lowest that a search found in this cell.", "The band gap is indirect, from the zone-boundary point k = (0, 0, 0.5) to Γ. The least direct gap lies at the zone-boundary point k = (0, 0, 0.5). Here k is in the reciprocal axes of the conventional cell.", "In our tests on oxides of tetravalent or pentavalent Cr, so narrow a gap in r²SCAN with a U was typically a quarter of HSE06's. So it may be several times too narrow, though the only one that we could set against measurement was too wide."]}, "run_times": {"relaxation_and_ground_state": ["The learned potential PET-OMat, first guess at the structure, which DFT may not use (26 atoms): 11 s on 4 vCPUs (AMD EPYC).", "r²SCAN+U single point, 33 runs (spin-polarised): from 9 s (26 atoms, 24 k-points) to 1.7 min (52 atoms, 54 k-points) on 16 vCPUs (AMD EPYC), summing to 19 min.", "r²SCAN+U single point (26 atoms, 48 k-points, light settings): 25 s on 4 vCPUs (AMD EPYC).", "r²SCAN+U search for the lowest filling of the orbitals, 3 runs (26 atoms, spin-polarised, light settings): from 43 s to 6.1 min (both of those: 12 k-points) on 4 vCPUs (AMD EPYC), summing to 8.2 min.", "r²SCAN+U relaxation, 8 runs: from 32 s (26 atoms, 24 k-points, spin-polarised, 8 steps) to 3.8 min (52 atoms, 32 k-points, spin-polarised, 9 steps) on 16 vCPUs (AMD EPYC), summing to 13 min.", "r²SCAN+U single point with band energies, 2 runs (26 atoms, 108 k-points, spin-polarised): 63 s (bands at 30 k-points) and 2.1 min (bands at 184 k-points) on 16 vCPUs (AMD EPYC).", "Together these used 9.9 vCPU-hours."]}}